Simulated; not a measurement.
{"material": "TiN(001) on Ti₅Si₃(10−10) (Mn₅Si₃ structure)", "family": "metal films on silicides and a germanide", "design": {"metal": "TiN(001)", "substrate": "Ti5Si3(10-10)"}, "interface": "TiN(001) on Ti₅Si₃(10−10) (Mn₅Si₃ structure)", "metal_structure": "rock salt", "model": "A clean film on a clean face, at 0 K. It is strained to a common cell with at least six of its atoms to a layer, and never to a smaller one or a multiple of that, even where the two lattices match, so it usually meets the face at many different sites. The work of adhesion is the work to part them, or twice the metal's surface energy if that is less. The contact angle follows from it by the Young–Dupré equation.", "method": "r²SCAN+rVV10 with PAW at 450 eV, in the DFT code. The learned potential PET-MAD searched for the face's reconstruction and the film's placing, and DFT relaxed the lowest that it found, with the ceramic's lower half held and the film's outer layers rigid. There is no dipole correction. Each material's crystal and surface energy, and an insulator's band edges, were calculated once beforehand, and aren't among this design's timed runs.", "check_against_measurements": {"summary": "No measurement of wetting was found for these crystals, so the values are unchecked. On insulating oxides and halides, the same method's changes were 0.73 J/m² off, against 0.84 for predicting none.", "properties": {}}, "known_limit": "The work to part is the strained film's, while the metal's surface energy is the unstrained one. The contact angle, the cap on the work of adhesion and any interface energy therefore mix the two, and may be biased where the strain changes the film's area by over 5%, as it does in this cell. The size of that bias wasn't calculated.", "warnings": ["The film is perfectly ordered, and none of its elements is let gather at a face. Its contact angle is only formal."], "work_of_adhesion_J_per_m2": 1.99, "work_to_part_J_per_m2": 1.99, "work_to_part_before_sides_relax_J_per_m2": 3.3, "work_to_part_by_PET_MAD_J_per_m2": 1.23, "given_back_as_sides_relax_J_per_m2": {"film": 0.64, "ceramic": 0.67}, "contact_angle_degrees": 83, "metal_surface_energy_J_per_m2": 1.78, "ceramic_surface_energy_mean_of_both_faces_J_per_m2": 2.5, "first_layer_above_highest_ceramic_atom_angstrom": 2.29, "first_layer_to_nearest_ceramic_atom": {"N–Si": {"least_angstrom": 2.78, "mean_angstrom": 3.08, "film_atoms": 9, "film_atoms_near_the_least": 5, "near_means_within_angstrom": 0.35}, "N–Ti": {"least_angstrom": 2.25, "mean_angstrom": 2.99, "film_atoms": 9, "film_atoms_near_the_least": 4, "near_means_within_angstrom": 0.35}, "Ti–Si": {"least_angstrom": 2.52, "mean_angstrom": 2.98, "film_atoms": 9, "film_atoms_near_the_least": 6, "near_means_within_angstrom": 0.35}, "Ti–Ti": {"least_angstrom": 2.85, "mean_angstrom": 3.0, "film_atoms": 9, "film_atoms_near_the_least": 9, "near_means_within_angstrom": 0.35}}, "in_the_top_angstrom_of_a_cell_of_the_bare_face": "2 Si and 4 Ti", "area_angstrom2": 75.8, "film_principal_strains": [0.0083, -0.064], "angle_as_laid_between_film_shortest_in_plane_bond_and_face_shortest_repeat_degrees": 11.8, "k_mesh": [3, 3, 1], "crystals": ["Ti₅Si₃ is indexed in P63/mcm, with a = 7.432 Å, c = 5.100 Å, as DFT relaxed it. It started from the Crystallography Open Database's entry 1541130, which PET-MAD relaxed first."], "structure_relaxed_by_PET_MAD": {"cell_angstrom": [[-7.432, 5.1, 0.0], [-7.432, -5.1, 0.0], [0.0, 0.0, 31.245]], "elements": ["Si", "Si", "Si", "Si", "Ti", "Ti", "Ti", "Ti", "Ti", "Ti", "Ti", "Ti", "Si", "Si", "Ti", "Ti", "Ti", "Ti", "Si", "Si", "Ti", "Ti", "Ti", "Ti", "Ti", "Ti", "Ti", "Ti", "Si", "Si", "Si", "Si", "Si", "Si", "Si", "Si", "Ti", "Ti", "Ti", "Ti", "Ti", "Ti", "Ti", "Ti", "Si", "Si", "Ti", "Ti", "Ti", "Ti", "Si", "Si", "Ti", "Ti", "Ti", "Ti", "Ti", "Ti", "Ti", "Ti", "Si", "Si", "Si", "Si", "Ti", "Ti", "Ti", "Ti", "Ti", "Ti", "Ti", "Ti", "Ti", "N", "N", "N", "N", "N", "N", "N", "N", "N", "Ti", "Ti", "Ti", "Ti", "Ti", "Ti", "Ti", "Ti", "Ti", "N", "N", "N", "N", "N", "N", "N", "N", "N", "Ti", "Ti", "Ti", "Ti", "Ti", "Ti", "Ti", "Ti", "Ti", "N", "N", "N", "N", "N", "N", "N", "N", "N", "Ti", "Ti", "Ti", "Ti", "Ti", "Ti", "Ti", "Ti", "Ti", "N", "N", "N", "N", "N", "N", "N", "N", "N"], "positions_angstrom": [[-5.969, 1.273, 5.5], [-5.969, -3.827, 5.5], [-8.896, -1.276, 5.5], [-8.896, 3.825, 5.5], [-3.716, -0.001, 5.896], [-11.148, -0.001, 5.896], [-3.718, 2.549, 5.88], [-3.718, -2.551, 5.88], [-6.492, 3.821, 6.388], [-6.492, -1.279, 6.388], [-8.374, -3.824, 6.388], [-8.374, 1.277, 6.388], [-11.969, -1.28, 8.013], [-4.537, -1.28, 8.013], [-5.578, 1.273, 8.05], [-5.578, -3.828, 8.05], [-9.289, -1.273, 8.05], [-1.857, -1.273, 8.05], [-2.897, 1.278, 8.013], [-10.329, 1.278, 8.013], [-8.357, -3.824, 9.636], [-8.357, 1.276, 9.636], [-6.508, 3.825, 9.636], [-6.508, -1.275, 9.636], [-3.716, -0.0, 10.157], [-11.148, -0.0, 10.157], [-3.716, 2.55, 10.16], [-3.716, -2.55, 10.16], [-8.889, -1.275, 10.553], [-8.889, 3.825, 10.553], [-5.974, 1.275, 10.553], [-5.974, -3.825, 10.553], [-2.255, 1.256, 11.937], [-9.698, 1.256, 11.907], [-12.611, -1.252, 11.938], [-5.168, -1.252, 11.908], [-0.001, 0.001, 12.432], [-7.434, 0.001, 12.41], [-7.397, -2.581, 12.315], [-7.467, 2.581, 12.316], [-10.226, -1.312, 12.854], [-2.791, -1.281, 12.874], [-4.638, 1.313, 12.854], [-12.074, 1.28, 12.876], [-8.218, -1.51, 14.434], [-8.308, 3.719, 14.641], [-1.858, 1.165, 14.472], [-9.374, 1.245, 14.38], [-13.01, -1.168, 14.471], [-5.493, -1.248, 14.382], [-6.647, 1.508, 14.433], [-6.558, -3.719, 14.641], [-4.592, 1.312, 15.909], [-12.213, 1.297, 16.848], [-10.275, -1.315, 15.913], [-2.668, -1.297, 16.852], [-0.003, -0.004, 16.668], [-7.438, 0.001, 16.194], [-7.337, -2.367, 17.019], [-7.541, 2.365, 17.016], [-12.637, -1.431, 16.949], [-5.143, -1.117, 16.765], [-2.233, 1.427, 16.951], [-9.735, 1.121, 16.763], [-11.56, -0.579, 19.309], [-14.049, 1.102, 19.384], [-15.698, -1.104, 19.385], [-17.339, -3.4, 19.217], [-16.591, 2.82, 19.359], [-18.186, 0.576, 19.313], [-19.843, -1.703, 19.215], [-13.155, -2.823, 19.36], [-22.305, 0.001, 19.135], [-18.589, 2.549, 19.452], [-13.648, -0.836, 19.502], [-15.23, -3.086, 19.202], [-9.508, -0.299, 19.415], [-16.1, 0.834, 19.506], [-17.748, -1.404, 19.17], [-11.998, 1.401, 19.171], [-20.239, 0.296, 19.416], [-14.517, 3.083, 19.199], [-9.499, -0.273, 21.491], [-11.973, 1.427, 21.433], [-13.639, -0.843, 21.535], [-15.285, -3.131, 21.441], [-14.465, 3.128, 21.438], [-16.111, 0.84, 21.534], [-17.777, -1.43, 21.434], [-18.59, 2.549, 21.526], [-20.249, 0.27, 21.492], [-11.57, -0.559, 21.469], [-14.041, 1.145, 21.484], [-15.706, -1.15, 21.484], [-17.347, -3.4, 21.425], [-16.52, 2.833, 21.482], [-18.176, 0.555, 21.469], [-19.831, -1.705, 21.424], [-13.226, -2.837, 21.483], [-22.304, -0.002, 21.417], [-11.57, -0.568, 23.632], [-14.048, 1.132, 23.632], [-15.699, -1.135, 23.632], [-17.35, -3.402, 23.632], [-16.525, 2.832, 23.632], [-18.176, 0.565, 23.632], [-19.828, -1.702, 23.632], [-13.222, -2.835, 23.632], [-22.305, -0.002, 23.632], [-18.589, 2.548, 23.633], [-13.635, -0.852, 23.633], [-15.286, -3.119, 23.633], [-9.506, -0.285, 23.633], [-16.112, 0.848, 23.633], [-17.763, -1.418, 23.633], [-11.983, 1.415, 23.633], [-20.241, 0.282, 23.633], [-14.46, 3.115, 23.633], [-9.506, -0.285, 25.745], [-11.983, 1.415, 25.745], [-13.635, -0.852, 25.745], [-15.286, -3.119, 25.745], [-14.46, 3.115, 25.745], [-16.112, 0.848, 25.745], [-17.763, -1.418, 25.745], [-18.589, 2.548, 25.745], [-20.241, 0.282, 25.745], [-11.57, -0.568, 25.745], [-14.048, 1.132, 25.745], [-15.699, -1.135, 25.745], [-17.35, -3.402, 25.745], [-16.525, 2.832, 25.745], [-18.176, 0.565, 25.745], [-19.828, -1.702, 25.745], [-13.222, -2.835, 25.745], [-22.305, -0.002, 25.745]]}, "structure_relaxed_by_DFT": {"cell_angstrom": [[-7.432, 5.1, 0.0], [-7.432, -5.1, 0.0], [0.0, 0.0, 31.245]], "elements": ["Si", "Si", "Si", "Si", "Ti", "Ti", "Ti", "Ti", "Ti", "Ti", "Ti", "Ti", "Si", "Si", "Ti", "Ti", "Ti", "Ti", "Si", "Si", "Ti", "Ti", "Ti", "Ti", "Ti", "Ti", "Ti", "Ti", "Si", "Si", "Si", "Si", "Si", "Si", "Si", "Si", "Ti", "Ti", "Ti", "Ti", "Ti", "Ti", "Ti", "Ti", "Si", "Si", "Ti", "Ti", "Ti", "Ti", "Si", "Si", "Ti", "Ti", "Ti", "Ti", "Ti", "Ti", "Ti", "Ti", "Si", "Si", "Si", "Si", "Ti", "Ti", "Ti", "Ti", "Ti", "Ti", "Ti", "Ti", "Ti", "N", "N", "N", "N", "N", "N", "N", "N", "N", "Ti", "Ti", "Ti", "Ti", "Ti", "Ti", "Ti", "Ti", "Ti", "N", "N", "N", "N", "N", "N", "N", "N", "N", "Ti", "Ti", "Ti", "Ti", "Ti", "Ti", "Ti", "Ti", "Ti", "N", "N", "N", "N", "N", "N", "N", "N", "N", "Ti", "Ti", "Ti", "Ti", "Ti", "Ti", "Ti", "Ti", "Ti", "N", "N", "N", "N", "N", "N", "N", "N", "N"], "positions_angstrom": [[-5.969, 1.273, 5.5], [-5.969, -3.827, 5.5], [-8.896, -1.276, 5.5], [-8.896, 3.825, 5.5], [-3.716, -0.001, 5.896], [-11.148, -0.001, 5.896], [-3.718, 2.549, 5.88], [-3.718, -2.551, 5.88], [-6.492, 3.821, 6.388], [-6.492, -1.279, 6.388], [-8.374, -3.824, 6.388], [-8.374, 1.277, 6.388], [-11.969, -1.28, 8.013], [-4.537, -1.28, 8.013], [-5.578, 1.273, 8.05], [-5.578, -3.828, 8.05], [-9.289, -1.273, 8.05], [-1.857, -1.273, 8.05], [-2.897, 1.278, 8.013], [-10.329, 1.278, 8.013], [-8.357, -3.824, 9.636], [-8.357, 1.276, 9.636], [-6.508, 3.825, 9.636], [-6.508, -1.275, 9.636], [-3.716, -0.0, 10.157], [-11.148, -0.0, 10.157], [-3.716, 2.55, 10.16], [-3.716, -2.55, 10.16], [-8.889, -1.275, 10.553], [-8.889, 3.825, 10.553], [-5.974, 1.275, 10.553], [-5.974, -3.825, 10.553], [-2.254, 1.25, 11.946], [-9.693, 1.25, 11.906], [-12.612, -1.25, 11.945], [-5.173, -1.25, 11.905], [-0.002, 0.0, 12.436], [-7.434, 0.0, 12.41], [-7.406, -2.579, 12.316], [-7.46, 2.579, 12.315], [-10.23, -1.323, 12.846], [-2.795, -1.285, 12.852], [-4.636, 1.324, 12.847], [-12.072, 1.285, 12.853], [-8.232, -1.479, 14.438], [-8.329, 3.666, 14.614], [-1.826, 1.163, 14.47], [-9.367, 1.201, 14.378], [-13.045, -1.164, 14.469], [-5.502, -1.199, 14.377], [-6.638, 1.478, 14.438], [-6.541, -3.666, 14.615], [-4.586, 1.314, 15.913], [-12.223, 1.287, 16.902], [-10.286, -1.317, 15.91], [-2.654, -1.289, 16.901], [-0.004, -0.002, 16.563], [-7.437, 0.001, 16.25], [-7.313, -2.367, 16.998], [-7.563, 2.367, 16.996], [-12.652, -1.411, 16.965], [-5.125, -1.111, 16.777], [-2.22, 1.407, 16.966], [-9.752, 1.11, 16.777], [-11.564, -0.584, 19.263], [-14.058, 1.098, 19.307], [-15.685, -1.098, 19.309], [-17.333, -3.396, 19.224], [-16.588, 2.819, 19.298], [-18.179, 0.584, 19.263], [-19.842, -1.704, 19.224], [-13.156, -2.819, 19.296], [-22.304, -0.0, 19.103], [-18.588, 2.55, 19.416], [-13.635, -0.842, 19.502], [-15.233, -3.082, 19.206], [-9.5, -0.294, 19.405], [-16.109, 0.842, 19.503], [-17.74, -1.401, 19.162], [-12.003, 1.4, 19.162], [-20.244, 0.294, 19.405], [-14.511, 3.081, 19.206], [-9.49, -0.268, 21.448], [-11.969, 1.425, 21.383], [-13.636, -0.847, 21.476], [-15.279, -3.132, 21.365], [-14.464, 3.13, 21.365], [-16.107, 0.846, 21.476], [-17.774, -1.426, 21.382], [-18.588, 2.55, 21.471], [-20.254, 0.267, 21.447], [-11.562, -0.56, 21.441], [-14.038, 1.147, 21.442], [-15.705, -1.148, 21.442], [-17.346, -3.397, 21.41], [-16.521, 2.837, 21.446], [-18.182, 0.559, 21.44], [-19.829, -1.705, 21.41], [-13.223, -2.838, 21.445], [-22.304, -0.001, 21.399], [-11.569, -0.567, 23.6], [-14.046, 1.133, 23.6], [-15.698, -1.134, 23.6], [-17.349, -3.401, 23.6], [-16.524, 2.833, 23.6], [-18.175, 0.566, 23.6], [-19.826, -1.701, 23.6], [-13.22, -2.834, 23.6], [-22.304, -0.001, 23.6], [-18.588, 2.55, 23.6], [-13.633, -0.851, 23.6], [-15.285, -3.118, 23.6], [-9.505, -0.284, 23.6], [-16.111, 0.849, 23.6], [-17.762, -1.417, 23.6], [-11.982, 1.416, 23.6], [-20.239, 0.283, 23.6], [-14.459, 3.116, 23.6], [-9.505, -0.284, 25.712], [-11.982, 1.416, 25.712], [-13.633, -0.851, 25.712], [-15.285, -3.118, 25.712], [-14.459, 3.116, 25.712], [-16.111, 0.849, 25.712], [-17.762, -1.417, 25.712], [-18.588, 2.55, 25.712], [-20.239, 0.283, 25.712], [-11.569, -0.567, 25.712], [-14.046, 1.133, 25.712], [-15.698, -1.134, 25.712], [-17.349, -3.401, 25.712], [-16.524, 2.833, 25.712], [-18.175, 0.566, 25.712], [-19.826, -1.701, 25.712], [-13.22, -2.834, 25.712], [-22.304, -0.001, 25.712]]}, "run_times": ["search of a film's placings with PET-MAD (136 atoms): 131 s on 16 vCPUs (AMD EPYC).", "r²SCAN+rVV10 relaxation of a slab, 5 runs (64 to 136 atoms): 44 to 406 s each on 16 vCPUs (AMD EPYC)."]}